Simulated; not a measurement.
{"formula": "C13H14ClNO2S2", "space_group": "P2_1", "property": "effective masses", "method": {"name": "r²SCAN+rVV10 without spin–orbit coupling or phonons, as the bare bands' conductivity masses, averaged over each edge's carriers at 300 K", "program": "The DFT code and BoltzTraP2 26.3.1"}, "notes": ["A carrier's mass is the harmonic mean over directions.", "The distance to the next band is the least at one k-point, among the states within 0.1 eV of the edge.", "A density-of-states mass gives the effective density of states at 300 K, and can lie under the conductivity mass where a band isn't parabolic.", "Values are capped at 50 mₑ. A heavier mass is only rough, and the interpolation's noise can make it far too light.", "Coordinates of k are in the reciprocal axes of the conventional cell.", "The remaining notes are on the crystal's structure and ground state.", "In a crystal of molecules, the gap in r²SCAN+rVV10 was typically 35 to 45% narrower than by G₀W₀ in our tests."], "values": {"electron_mass_mₑ": 11, "electron_masses_by_direction_mₑ": {"along b": 6.0, "at 5° from c": 14, "at 5° from the normal to the bc plane": 39}, "electron_density_of_states_mass_mₑ": 7.6, "effective_density_of_conduction_states_at_300_K_per_cm3": 5.3e+20, "conduction_bottom_at": "zone-boundary point k = (0.5, 0, −0.5)", "distance_to_the_next_conduction_band_eV": 0.0, "hole_mass_mₑ": 12, "hole_masses_by_direction_mₑ": {"along a": 6.8, "along b": 11, "normal to the ab plane": "over 50"}, "hole_density_of_states_mass_mₑ": 7.5, "effective_density_of_valence_states_at_300_K_per_cm3": 5.2e+20, "valence_top_at": "Γ", "distance_to_the_next_valence_band_eV": 0.0}, "structure": {"cell": {"a": 7.598, "b": 8.194, "c": 11.443, "beta": 91.9}, "sites": [["C", "2a", 0.0197, 0, 0.254], ["C", "2a", 0.0335, 0.3773, 0.942], ["C", "2a", 0.0341, 0.3314, 0.5757], ["C", "2a", 0.0912, 0.5867, 0.3224], ["C", "2a", 0.1202, 0.7305, 0.3857], ["C", "2a", 0.1255, 0.4159, 0.6829], ["C", "2a", 0.2313, 0.4947, 0.2838], ["C", "2a", 0.2575, 0.966, 0.115], ["C", "2a", 0.2672, 0.5365, 0.6487], ["C", "2a", 0.2924, 0.7817, 0.4096], ["C", "2a", 0.298, 0.8295, 0.0305], ["C", "2a", 0.4015, 0.5489, 0.3097], ["C", "2a", 0.4347, 0.691, 0.3725], ["H", "2a", 0.0135, 0.9257, 0.4857], ["H", "2a", 0.0427, 0.0456, 0.6961], ["H", "2a", 0.1273, 0.2002, 0.4473], ["H", "2a", 0.1822, 0.3184, 0.7369], ["H", "2a", 0.2098, 0.3823, 0.2357], ["H", "2a", 0.2085, 0.6505, 0.6177], ["H", "2a", 0.2686, 0.0862, 0.0742], ["H", "2a", 0.3161, 0.8926, 0.4597], ["H", "2a", 0.355, 0.5635, 0.7236], ["H", "2a", 0.3287, 0.7145, 0.0749], ["H", "2a", 0.3412, 0.9614, 0.1941], ["H", "2a", 0.3442, 0.4866, 0.5784], ["H", "2a", 0.4022, 0.8615, 0.9718], ["H", "2a", 0.4311, 0.2263, 0.6051], ["O", "2a", 0.1076, 0.1089, 0.2995], ["O", "2a", 0.1659, 0.2347, 0.5254], ["N", "2a", 0.0733, 0.9384, 0.147], ["S", "2a", 0.0936, 0.8058, 0.9457], ["S", "2a", 0.2509, 0.3788, 0.9532], ["Cl", "2a", 0.4204, 0.9338, 0.7359]], "relaxed_in": "r²SCAN+rVV10", "starting_structure": "a measured one from the Crystallography Open Database"}, "ground_state": {"method": "r²SCAN+rVV10", "program": "dft", "energy_above_hull_meV_per_atom": 218, "magnetic_order": "none"}, "notes_on_the_results": {"notes": ["Holes, whose edge lies at Γ: 6.81 mₑ along a, 11.0 along b and 370 normal to the ab plane, with a harmonic mean of 12.5. Their density-of-states mass, with all bands and valleys, is 7.53 mₑ. At the edge's own wavevector, the next band lies 0.11 eV lower. Among the states within 0.1 eV of the edge, that vertical distance falls to zero."], "on_the_method": {"known_error": "We have no test on crystals of molecules or on bands as narrow as its electrons' and holes', whose masses depend strongly on the functional, and whose real carriers often hop as small polarons."}}, "run_times": {"this_property": ["r²SCAN+rVV10 single point with band energies, 5 runs (66 atoms, 18 k-points): from 18 s (bands at 9 k-points) to 2.4 min (bands at 320 k-points) on 16 vCPUs, summing to 7.3 min.", "BoltzTraP2, band interpolation and Boltzmann transport (66 atoms, 7 bands, 161 irreducible k-points): 4 s on 4 vCPUs (AMD EPYC).", "Together these used 2.0 vCPU-hours."]}}